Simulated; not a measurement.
{"formula": "InCl3", "space_group": "C2/m", "property": "relaxed structure and ground state", "method": {"name": "BLYP", "program": "dft", "in_general": "The crystal is relaxed with density functional theory in a plane-wave PAW code, using BLYP, a GGA functional, with spin. DFT starts from a learned potential's guess (PET-MAD or PET-OMat) where that lies near the starting structure, and from the starting structure too where the guess goes far. A few collinear magnetic orders are tried wherever a moment survives, and the relaxation keeps the starting symmetry unless such an order lowers it. All this is at 0 K, for perfectly ordered crystals, without zero-point energy, spin–orbit coupling, a Hubbard U or long-range dispersion forces."}, "caution": "Some of these results are doubtful; see the notes after them.", "values": {"volume_Å3_per_atom": 53.18, "density_g_per_cm3": 1.73, "formation_energy_eV_per_atom": -1.124, "band_gap_eV": 3.3, "least_direct_gap_eV": 3.35, "magnetic_order": "none"}, "structure": {"cell": {"a": 6.74, "b": 11.673, "c": 11.038, "beta": 101.51}, "sites": [["In", "4g", 0, 0.1667, 0], ["Cl", "4i", 0.1774, 0, 0.1368], ["Cl", "8j", 0.2716, 0.1836, 0.8632]], "relaxed_in": "BLYP", "starting_structure": "a calculated one from the Materials Cloud three-dimensional crystals database, as copied in the data set Massive Atomic Diversity", "before_relaxation": {"space_group": "C2/m", "cell": {"a": 6.454, "b": 11.174, "c": 6.597, "beta": 108.52}, "sites": [["In", "4g", 0, 0.1666, 0], ["Cl", "4i", 0.2167, 0, 0.2319], ["Cl", "8j", 0.2466, 0.1786, 0.7694]]}}, "notes_on_the_results": {"notes": ["Relaxed InCl₃: space group C2/m, 8 atoms in the primitive cell, 53.18 Å³ per atom, 1.73 g/cm³", "Neighbours: In has 6 Cl at 2.60 Å [InCl₆ octahedron, angles 83 to 96°]. Cl1 has 2 In at 2.60 Å (97° apart). Cl2 has 2 In at 2.60 Å (97° apart). The shortest In–In distance is 3.89 Å.", "The strongest bonds, judged by their lengths, form layers.", "DFT ends in this structure from a learned potential's guess, which lay near the starting structure.", "Formation energy: −1.124 eV per atom, from tetragonal In (space group I4/mmm) and Cl₂ molecules.", "Magnetism: no moments survive from a start with parallel spins.", "Band gap (BLYP): 3.30 eV, indirect, from a point near k = (0.17, 1, −0.33) to Γ. The least direct gap is 3.35 eV, at Γ. Here k is in the reciprocal axes of the conventional cell."], "on_the_method": {"caveats": ["Its layers, chains or molecules are all but unbound in this functional, so its volume probably depends on where the relaxation stopped."]}}, "run_times": {"this_calculation": ["BLYP single point (8 atoms, 36 k-points, spin-polarised): 5 s on 4 vCPUs (Intel Xeon).", "BLYP relaxation, 2 runs (8 atoms): 6 s (24 k-points, 2 steps) and 37 s (36 k-points, 29 steps) on 4 vCPUs (Intel Xeon).", "BLYP relaxation (8 atoms, 96 k-points, 2 steps): 6 s on 16 vCPUs (AMD EPYC).", "BLYP single point with band energies, 3 runs (8 atoms, 24 k-points): from 9 s (bands at 15 k-points) to 18 s (bands at 68 k-points) on 4 vCPUs (Intel Xeon), summing to 44 s.", "Together these used 7.7 vCPU-minutes."]}}